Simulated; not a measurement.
{"material": "amorphous Al₀.₉Ba₀.₁O₁.₄₅ on GaSb", "family": "amorphous insulators on silicon, germanium and other cubic channels", "design": {"channel": "GaSb", "host": "Al", "guest": "Ba", "share": 0.1, "nitrogen": 0}, "what": "one periodic stack of amorphous Al₀.₉Ba₀.₁O₁.₄₅ and GaSb(001), with two interfaces", "formula": "Al66Ba7Ga48O118Sb40", "method": "A stack is periodic, with two abrupt interfaces on GaSb(001), and has no native oxide, interlayer, hydrogen or fixed charge. Both of the channel's faces end in Ga. The insulator has just enough extra anions to take the electrons of the faces' cut bonds. The insulator was melted and quenched between the faces by the learned potential PET-MAD, with every mass set to 25 u, under restraints that keep the channel whole, its back bonds free of anions, the anions apart and the film unpolarised. Then r²SCAN relaxed it for up to about eight steps at one k-point, with the channel's inner planes held, and lined up the two sides by the potentials at their atoms. The insulator's edges are medians over 6 cells of the glass alone, which PET-MAD quenched and r²SCAN relaxed. They are from PBE0 with 1/ε∞ of exact exchange, in one snapshot of PET-MAD's zero-point and 300 K vibrations. The channel's edges are HSE06's at r²SCAN's lattice, with the valence edge raised as spin–orbit coupling raises r²SCAN's. The code is our DFT code, but for the channel's lattice and spin–orbit shift and the glass's ε∞, which are VASP's.", "check_against_measurements": {"summary": "This method failed its check, against internal photoemission from one group on 12 channels and photoemission from seven groups on silicon. Between channels, a change in the insulator's conduction edge over the channel's valence edge was 0.68 eV off (root mean square), where 0.5 was allowed and predicting no change gives 0.70. A change of insulator was 0.69 eV off for electrons, against 0.64, and 0.87 for holes, against 0.92. Without silica, both were about twice as far off as predicting no change. Against internal photoemission, the conduction edges of insulators other than silica lay 0.5 eV too low on silicon, on average, and 0.5 eV too high on germanium. Barriers for holes were 0.7 eV too high on average, and Al₂O₃'s and HfO₂'s on silicon 0.9 to 2.3 eV too high. Nine of the alloy channels weren't compared, SiGe among them. The channel's gap, which the barrier for electrons subtracts, is unchecked, as are the density, the permittivity and the bonds.", "properties": {}}, "caveats": ["The potential feels no long-range field, and it sets where the ions near the interface end up, and so the interface's dipole. Melting eight pairs again in r²SCAN moved their mean barriers by up to 0.7 eV, and the standard errors leave that out.", "A stack has a gap if r²SCAN gives it over 0.3 eV at its one k-point. The others are averaged in, and the mean is unsound if they are the majority.", "By our own rule, a cell is partly crystallised if its cations' strongest Bragg peak is over half a perfect crystal's. Glassy ones have 0.15 to 0.4 of it, and some lie between.", "The hybrid's gaps of these glasses can miss those of real films by about 2 eV either way. Silica's is 9.9 eV against a measured 8.9 (Afanas'ev and Stesmans, 2000)."], "against_photoemission": "This very pair wasn't compared. In the check's Al₂O₃ on GaSb, the insulator's conduction edge over the channel's valence edge is within 0.1 eV of one group's measured value, and the barrier for holes is 1.14 eV above what follows from that group's gap of the insulator. This design may miss by another amount.", "this_stack": {"electron_barrier_ev": 2.737, "hole_barrier_ev": 3.927, "r2scan_gap_at_one_k_point_ev": 0.949}, "mean_of_all_stacks": {"electron_barrier_ev": 2.373, "hole_barrier_ev": 4.291, "percent_with_a_gap": 90.0}, "partly_crystallised": false, "strongest_bragg_peak_of_the_cations": 0.151, "mean_atom_of_the_channel_faces": {"bonds_to_insulator_anions": 2.062, "bonds_to_insulator_cations": 0.375, "bonds_along_the_face": 0.0, "share_with_under_four_bonds": 0.062}, "largest_force_left_ev_angstrom": 0.135, "quench_ps": 13.8, "structure_from_learned_potential": {"lattice_angstrom": [[12.272, 0.0, 0.0], [0.0, 12.272, 0.0], [0.0, 0.0, 33.935]], "sites_fractional": [["Ga", 0.9873, 0.9988, 0.4506], ["Ga", 0.1089, 0.2348, 0.4756], ["Ga", 0.9893, 0.5022, 0.4519], ["Ga", 0.2639, 0.7998, 0.452], ["Ga", 0.4604, 0.9705, 0.4258], ["Ga", 0.7728, 0.312, 0.4512], ["Ga", 0.5254, 0.5146, 0.4373], ["Ga", 0.7491, 0.6974, 0.4532], ["Sb", 0.1202, 0.368, 0.4129], ["Sb", 0.3585, 0.1479, 0.4108], ["Sb", 0.1255, 0.8921, 0.404], ["Sb", 0.3639, 0.6331, 0.4101], ["Sb", 0.6307, 0.3727, 0.3982], ["Sb", 0.8652, 0.1382, 0.4105], ["Sb", 0.6406, 0.866, 0.4094], ["Sb", 0.8838, 0.6248, 0.4017], ["Ga", 0.9971, 0.2505, 0.3633], ["Ga", 0.2593, 0.0119, 0.3611], ["Ga", 0.0074, 0.7595, 0.3605], ["Ga", 0.2523, 0.4994, 0.3639], ["Ga", 0.4909, 0.238, 0.3603], ["Ga", 0.7499, 0.003, 0.3635], ["Ga", 0.5011, 0.75, 0.3636], ["Ga", 0.7553, 0.5044, 0.3579], ["Sb", 0.125, 0.125, 0.3164], ["Sb", 0.375, 0.375, 0.3164], ["Sb", 0.125, 0.625, 0.3164], ["Sb", 0.375, 0.875, 0.3164], ["Sb", 0.625, 0.125, 0.3164], ["Sb", 0.875, 0.375, 0.3164], ["Sb", 0.625, 0.625, 0.3164], ["Sb", 0.875, 0.875, 0.3164], ["Ga", 0.0, 0.0, 0.2712], ["Ga", 0.25, 0.25, 0.2712], ["Ga", 0.0, 0.5, 0.2712], ["Ga", 0.25, 0.75, 0.2712], ["Ga", 0.5, 0.0, 0.2712], ["Ga", 0.75, 0.25, 0.2712], ["Ga", 0.5, 0.5, 0.2712], ["Ga", 0.75, 0.75, 0.2712], ["Sb", 0.125, 0.375, 0.226], ["Sb", 0.375, 0.125, 0.226], ["Sb", 0.125, 0.875, 0.226], ["Sb", 0.375, 0.625, 0.226], ["Sb", 0.625, 0.375, 0.226], ["Sb", 0.875, 0.125, 0.226], ["Sb", 0.625, 0.875, 0.226], ["Sb", 0.875, 0.625, 0.226], ["Ga", 0.0, 0.25, 0.1808], ["Ga", 0.25, 0.0, 0.1808], ["Ga", 0.0, 0.75, 0.1808], ["Ga", 0.25, 0.5, 0.1808], ["Ga", 0.5, 0.25, 0.1808], ["Ga", 0.75, 0.0, 0.1808], ["Ga", 0.5, 0.75, 0.1808], ["Ga", 0.75, 0.5, 0.1808], ["Sb", 0.125, 0.125, 0.1356], ["Sb", 0.375, 0.375, 0.1356], ["Sb", 0.125, 0.625, 0.1356], ["Sb", 0.375, 0.875, 0.1356], ["Sb", 0.625, 0.125, 0.1356], ["Sb", 0.875, 0.375, 0.1356], ["Sb", 0.625, 0.625, 0.1356], ["Sb", 0.875, 0.875, 0.1356], ["Ga", 0.0043, 0.9997, 0.0894], ["Ga", 0.2577, 0.2452, 0.088], ["Ga", 0.0065, 0.4972, 0.0912], ["Ga", 0.2566, 0.7473, 0.0905], ["Ga", 0.5045, 0.9984, 0.0909], ["Ga", 0.7581, 0.2433, 0.0908], ["Ga", 0.4984, 0.5038, 0.0895], ["Ga", 0.7495, 0.7522, 0.0907], ["Sb", 0.1337, 0.3784, 0.0447], ["Sb", 0.4059, 0.1351, 0.0421], ["Sb", 0.1442, 0.8813, 0.0446], ["Sb", 0.3854, 0.6369, 0.0425], ["Sb", 0.6374, 0.3793, 0.0483], ["Sb", 0.8903, 0.1306, 0.0432], ["Sb", 0.6135, 0.8632, 0.0456], ["Sb", 0.8983, 0.6426, 0.049], ["Ga", 0.9845, 0.2966, 0.9969], ["Ga", 0.2968, 0.9871, 0.0028], ["Ga", 0.0564, 0.7267, 0.0009], ["Ga", 0.2477, 0.5178, 0.0007], ["Ga", 0.5743, 0.2342, 0.9959], ["Ga", 0.7464, 0.9951, 0.0112], ["Ga", 0.4725, 0.777, 0.9846], ["Ga", 0.7828, 0.4998, 0.0124], ["O", 0.2985, 0.0456, 0.8367], ["O", 0.2368, 0.2318, 0.5016], ["O", 0.3476, 0.7849, 0.8622], ["O", 0.0609, 0.3305, 0.7622], ["O", 0.8667, 0.6927, 0.8432], ["Al", 0.4403, 0.4809, 0.633], ["O", 0.7466, 0.2503, 0.6417], ["O", 0.2923, 0.6062, 0.8125], ["O", 0.0272, 0.0175, 0.9323], ["O", 0.1327, 0.9005, 0.5762], ["Al", 0.5134, 0.887, 0.6873], ["O", 0.5235, 0.5322, 0.8104], ["O", 0.7633, 0.7433, 0.9125], ["Al", 0.8314, 0.1806, 0.6776], ["Al", 0.6832, 0.0089, 0.7363], ["Al", 0.8725, 0.4342, 0.5959], ["Al", 0.4265, 0.6805, 0.6947], ["O", 0.3507, 0.3702, 0.6221], ["Al", 0.0337, 0.4698, 0.7601], ["Al", 0.1174, 0.1304, 0.9405], ["O", 0.3768, 0.8914, 0.9709], ["O", 0.0282, 0.5926, 0.4939], ["Al", 0.0754, 0.8807, 0.9204], ["Al", 0.1729, 0.6684, 0.7913], ["O", 0.7528, 0.4926, 0.8209], ["Al", 0.4479, 0.2741, 0.5975], ["Al", 0.8498, 0.7287, 0.6283], ["O", 0.3891, 0.7056, 0.9411], ["Al", 0.8311, 0.1776, 0.6012], ["Al", 0.7319, 0.7843, 0.6916], ["Al", 0.3422, 0.8276, 0.9175], ["O", 0.2888, 0.166, 0.7562], ["Al", 0.355, 0.0727, 0.7897], ["O", 0.9944, 0.2725, 0.513], ["O", 0.4154, 0.5702, 0.5944], ["O", 0.6105, 0.005, 0.9154], ["Al", 0.6862, 0.8656, 0.9218], ["O", 0.2395, 0.5989, 0.541], ["Al", 0.7421, 0.3992, 0.8606], ["O", 0.2205, 0.7573, 0.754], ["O", 0.2911, 0.6415, 0.6873], ["O", 0.6876, 0.7191, 0.7992], ["Ba", 0.0015, 0.9404, 0.6919], ["O", 0.5027, 0.5541, 0.6755], ["Al", 0.2372, 0.879, 0.5431], ["O", 0.9719, 0.0878, 0.8473], ["Al", 0.4106, 0.5643, 0.9339], ["Al", 0.6363, 0.4456, 0.7921], ["O", 0.9612, 0.8141, 0.6277], ["O", 0.6307, 0.6354, 0.8772], ["O", 0.8342, 0.652, 0.5834], ["O", 0.3651, 0.9285, 0.7849], ["Al", 0.2499, 0.1391, 0.5417], ["Al", 0.0007, 0.2208, 0.7375], ["O", 0.9399, 0.4274, 0.6401], ["O", 0.1397, 0.5683, 0.7543], ["O", 0.9039, 0.4841, 0.5474], ["Al", 0.6638, 0.6498, 0.9326], ["Al", 0.2961, 0.0395, 0.9149], ["Al", 0.3829, 0.9159, 0.8409], ["Al", 0.6006, 0.6558, 0.7639], ["O", 0.3864, 0.8819, 0.4592], ["Al", 0.5573, 0.5893, 0.5086], ["O", 0.7713, 0.0584, 0.8222], ["Al", 0.6101, 0.3846, 0.524], ["O", 0.8134, 0.1009, 0.9029], ["O", 0.9212, 0.1387, 0.6398], ["Al", 0.2222, 0.1115, 0.7128], ["O", 0.7266, 0.8052, 0.6387], ["O", 0.5441, 0.374, 0.6362], ["O", 0.1334, 0.6047, 0.9807], ["O", 0.4505, 0.6693, 0.5196], ["Al", 0.5753, 0.186, 0.802], ["O", 0.9792, 0.8822, 0.8803], ["O", 0.3332, 0.2049, 0.5754], ["Al", 0.8078, 0.8025, 0.7733], ["O", 0.5159, 0.0151, 0.6664], ["O", 0.219, 0.9706, 0.7205], ["O", 0.8774, 0.4125, 0.4709], ["Al", 0.8798, 0.422, 0.6869], ["O", 0.7703, 0.945, 0.9575], ["O", 0.239, 0.0756, 0.9627], ["O", 0.7605, 0.5731, 0.9637], ["Al", 0.3605, 0.6624, 0.5609], ["O", 0.6125, 0.6992, 0.5796], ["Al", 0.9157, 0.6269, 0.5358], ["O", 0.0497, 0.7155, 0.7017], ["O", 0.4045, 0.5587, 0.881], ["Al", 0.7942, 0.9923, 0.5618], ["O", 0.5045, 0.7707, 0.6557], ["Al", 0.9091, 0.0339, 0.8046], ["O", 0.0264, 0.7093, 0.553], ["Al", 0.299, 0.6476, 0.8629], ["O", 0.297, 0.1476, 0.6716], ["O", 0.3997, 0.1466, 0.895], ["Al", 0.3249, 0.2877, 0.7876], ["Al", 0.5944, 0.7943, 0.616], ["O", 0.6988, 0.8705, 0.8633], ["Al", 0.5358, 0.539, 0.8622], ["O", 0.5854, 0.2911, 0.9472], ["O", 0.9072, 0.8884, 0.4693], ["O", 0.9524, 0.1112, 0.7654], ["O", 0.1949, 0.7902, 0.5015], ["O", 0.7273, 0.063, 0.6004], ["Ba", 0.033, 0.3022, 0.8423], ["O", 0.0905, 0.7318, 0.8242], ["Al", 0.9725, 0.7952, 0.8379], ["O", 0.4056, 0.8299, 0.7132], ["O", 0.7335, 0.4724, 0.6052], ["O", 0.5888, 0.0945, 0.7615], ["O", 0.6188, 0.6257, 0.4628], ["Ba", 0.1452, 0.2589, 0.6331], ["Al", 0.5928, 0.0449, 0.621], ["O", 0.8943, 0.8855, 0.5567], ["O", 0.3383, 0.803, 0.5679], ["O", 0.6778, 0.1231, 0.9856], ["Al", 0.515, 0.061, 0.8817], ["O", 0.0552, 0.0874, 0.4884], ["O", 0.9772, 0.4931, 0.8068], ["Al", 0.2935, 0.177, 0.861], ["Al", 0.7578, 0.1587, 0.8583], ["O", 0.8164, 0.7072, 0.5046], ["Al", 0.7308, 0.7287, 0.859], ["Al", 0.3959, 0.5418, 0.7818], ["Al", 0.8664, 0.4917, 0.9401], ["Al", 0.6203, 0.4094, 0.925], ["O", 0.4575, 0.6418, 0.7496], ["O", 0.0453, 0.7614, 0.9464], ["O", 0.5181, 0.3311, 0.556], ["Al", 0.1761, 0.665, 0.7147], ["O", 0.8838, 0.1037, 0.5562], ["O", 0.8441, 0.8201, 0.7218], ["O", 0.8148, 0.284, 0.8506], ["O", 0.0427, 0.2421, 0.9524], ["Al", 0.0089, 0.1399, 0.5361], ["O", 0.299, 0.0053, 0.5349], ["O", 0.6428, 0.8945, 0.7069], ["O", 0.6285, 0.3101, 0.7907], ["Al", 0.8685, 0.582, 0.8085], ["O", 0.9444, 0.5095, 0.7204], ["O", 0.6114, 0.1563, 0.8544], ["Al", 0.7016, 0.5921, 0.5781], ["Ba", 0.3357, 0.9977, 0.619], ["O", 0.5559, 0.9228, 0.597], ["O", 0.5971, 0.41, 0.8721], ["O", 0.766, 0.4266, 0.9108], ["O", 0.4312, 0.1927, 0.8047], ["O", 0.913, 0.8838, 0.8013], ["O", 0.3295, 0.477, 0.9595], ["Al", 0.2987, 0.8716, 0.7434], ["O", 0.0921, 0.1617, 0.704], ["O", 0.7216, 0.9339, 0.5225], ["Ba", 0.3218, 0.4063, 0.535], ["O", 0.4049, 0.9501, 0.8964], ["Al", 0.6346, 0.5443, 0.6988], ["O", 0.5945, 0.7733, 0.9502], ["O", 0.1909, 0.1392, 0.8954], ["Al", 0.8755, 0.3545, 0.5225], ["Al", 0.0123, 0.8332, 0.5808], ["O", 0.1211, 0.1445, 0.5665], ["O", 0.2485, 0.2816, 0.8309], ["O", 0.5162, 0.1607, 0.6156], ["Ba", 0.4837, 0.2158, 0.693], ["O", 0.7291, 0.3161, 0.5057], ["O", 0.5138, 0.4549, 0.4895], ["O", 0.7697, 0.082, 0.7056], ["O", 0.2154, 0.903, 0.915], ["Ba", 0.5108, 0.8785, 0.5243], ["O", 0.7118, 0.9159, 0.7761], ["O", 0.7303, 0.4451, 0.6822], ["O", 0.9826, 0.5382, 0.9189], ["O", 0.3659, 0.4088, 0.7677], ["O", 0.5204, 0.9757, 0.8358], ["Al", 0.6823, 0.3764, 0.6389], ["Al", 0.9377, 0.0238, 0.8908], ["Al", 0.1319, 0.6675, 0.5204], ["O", 0.1951, 0.6394, 0.8963], ["O", 0.8326, 0.6602, 0.6738], ["Al", 0.8357, 0.8522, 0.5102], ["Al", 0.923, 0.6627, 0.7155], ["O", 0.658, 0.5217, 0.5359], ["O", 0.5568, 0.5359, 0.9388], ["O", 0.8753, 0.6671, 0.7664], ["O", 0.6465, 0.685, 0.7138], ["Al", 0.7162, 0.0707, 0.9398], ["O", 0.896, 0.285, 0.7062], ["Al", 0.6635, 0.9547, 0.823], ["O", 0.6421, 0.5175, 0.7495], ["O", 0.8839, 0.4072, 0.9832], ["O", 0.8554, 0.3036, 0.5742], ["Al", 0.0912, 0.6231, 0.9294]]}, "structure_after_r2scan": {"lattice_angstrom": [[12.272, 0.0, 0.0], [0.0, 12.272, 0.0], [0.0, 0.0, 33.935]], "sites_fractional": [["Ga", 0.9689, 0.9866, 0.452], ["Ga", 0.0826, 0.218, 0.477], ["Ga", 0.9714, 0.4894, 0.4528], ["Ga", 0.2497, 0.7907, 0.4527], ["Ga", 0.4495, 0.9637, 0.4278], ["Ga", 0.7589, 0.3017, 0.4519], ["Ga", 0.5145, 0.5091, 0.4365], ["Ga", 0.7353, 0.6894, 0.4534], ["Sb", 0.1067, 0.3584, 0.4153], ["Sb", 0.3552, 0.1437, 0.4112], ["Sb", 0.1154, 0.89, 0.4053], ["Sb", 0.3549, 0.6284, 0.41], ["Sb", 0.6249, 0.3709, 0.3977], ["Sb", 0.8566, 0.1331, 0.4111], ["Sb", 0.6307, 0.8619, 0.4108], ["Sb", 0.8763, 0.621, 0.4027], ["Ga", 0.9902, 0.2447, 0.3633], ["Ga", 0.253, 0.0069, 0.3616], ["Ga", 0.0027, 0.7551, 0.3609], ["Ga", 0.245, 0.4928, 0.3642], ["Ga", 0.4882, 0.235, 0.3601], ["Ga", 0.7444, 0.9976, 0.3636], ["Ga", 0.4956, 0.7454, 0.3634], ["Ga", 0.7524, 0.5014, 0.3578], ["Sb", 0.125, 0.125, 0.3164], ["Sb", 0.375, 0.375, 0.3164], ["Sb", 0.125, 0.625, 0.3164], ["Sb", 0.375, 0.875, 0.3164], ["Sb", 0.625, 0.125, 0.3164], ["Sb", 0.875, 0.375, 0.3164], ["Sb", 0.625, 0.625, 0.3164], ["Sb", 0.875, 0.875, 0.3164], ["Ga", 0.0, 0.0, 0.2712], ["Ga", 0.25, 0.25, 0.2712], ["Ga", 0.0, 0.5, 0.2712], ["Ga", 0.25, 0.75, 0.2712], ["Ga", 0.5, 0.0, 0.2712], ["Ga", 0.75, 0.25, 0.2712], ["Ga", 0.5, 0.5, 0.2712], ["Ga", 0.75, 0.75, 0.2712], ["Sb", 0.125, 0.375, 0.226], ["Sb", 0.375, 0.125, 0.226], ["Sb", 0.125, 0.875, 0.226], ["Sb", 0.375, 0.625, 0.226], ["Sb", 0.625, 0.375, 0.226], ["Sb", 0.875, 0.125, 0.226], ["Sb", 0.625, 0.875, 0.226], ["Sb", 0.875, 0.625, 0.226], ["Ga", 0.0, 0.25, 0.1808], ["Ga", 0.25, 0.0, 0.1808], ["Ga", 0.0, 0.75, 0.1808], ["Ga", 0.25, 0.5, 0.1808], ["Ga", 0.5, 0.25, 0.1808], ["Ga", 0.75, 0.0, 0.1808], ["Ga", 0.5, 0.75, 0.1808], ["Ga", 0.75, 0.5, 0.1808], ["Sb", 0.125, 0.125, 0.1356], ["Sb", 0.375, 0.375, 0.1356], ["Sb", 0.125, 0.625, 0.1356], ["Sb", 0.375, 0.875, 0.1356], ["Sb", 0.625, 0.125, 0.1356], ["Sb", 0.875, 0.375, 0.1356], ["Sb", 0.625, 0.625, 0.1356], ["Sb", 0.875, 0.875, 0.1356], ["Ga", 0.0016, 0.001, 0.0893], ["Ga", 0.255, 0.2461, 0.0877], ["Ga", 0.0052, 0.4972, 0.0913], ["Ga", 0.2534, 0.7492, 0.0906], ["Ga", 0.5026, 0.9991, 0.0905], ["Ga", 0.756, 0.2439, 0.0909], ["Ga", 0.4964, 0.5039, 0.0898], ["Ga", 0.747, 0.7534, 0.0909], ["Sb", 0.1223, 0.3709, 0.0441], ["Sb", 0.3956, 0.1296, 0.0411], ["Sb", 0.134, 0.8768, 0.0442], ["Sb", 0.3748, 0.6306, 0.0427], ["Sb", 0.6277, 0.3726, 0.0485], ["Sb", 0.8824, 0.1266, 0.0423], ["Sb", 0.6045, 0.8565, 0.0458], ["Sb", 0.8895, 0.637, 0.0489], ["Ga", 0.972, 0.2886, 0.9953], ["Ga", 0.2814, 0.9839, 0.0017], ["Ga", 0.0425, 0.7216, 0.0013], ["Ga", 0.2326, 0.5115, 0.0015], ["Ga", 0.5611, 0.2248, 0.9968], ["Ga", 0.7374, 0.9887, 0.0119], ["Ga", 0.4533, 0.768, 0.9852], ["Ga", 0.7719, 0.4928, 0.0137], ["O", 0.2885, 0.0298, 0.8324], ["O", 0.2125, 0.2142, 0.5016], ["O", 0.3275, 0.7721, 0.8624], ["O", 0.0268, 0.3147, 0.7646], ["O", 0.8406, 0.6818, 0.8431], ["Al", 0.417, 0.4662, 0.6333], ["O", 0.7194, 0.2378, 0.6429], ["O", 0.2674, 0.5924, 0.8133], ["O", 0.0077, 0.0099, 0.9303], ["O", 0.1135, 0.8824, 0.5782], ["Al", 0.4817, 0.8688, 0.6856], ["O", 0.4987, 0.5179, 0.8109], ["O", 0.743, 0.7319, 0.9135], ["Al", 0.7867, 0.1659, 0.6828], ["Al", 0.6296, 0.9968, 0.7392], ["Al", 0.8525, 0.4163, 0.598], ["Al", 0.3979, 0.6628, 0.6949], ["O", 0.3289, 0.3534, 0.6252], ["Al", 0.0058, 0.4546, 0.7617], ["Al", 0.1002, 0.1225, 0.9375], ["O", 0.3584, 0.8823, 0.9716], ["O", 0.0068, 0.5776, 0.4957], ["Al", 0.0549, 0.8718, 0.9194], ["Al", 0.147, 0.6537, 0.7919], ["O", 0.7272, 0.4812, 0.8206], ["Al", 0.4262, 0.2628, 0.5967], ["Al", 0.825, 0.7164, 0.6295], ["O", 0.3705, 0.6966, 0.9415], ["Al", 0.8055, 0.1584, 0.6056], ["Al", 0.703, 0.7744, 0.6925], ["Al", 0.322, 0.8173, 0.9178], ["O", 0.2915, 0.1481, 0.7544], ["Al", 0.373, 0.0553, 0.7872], ["O", 0.9716, 0.2552, 0.5155], ["O", 0.3905, 0.5537, 0.5948], ["O", 0.5888, 0.992, 0.918], ["Al", 0.6678, 0.8548, 0.9237], ["O", 0.219, 0.5807, 0.5399], ["Al", 0.7215, 0.39, 0.8611], ["O", 0.1958, 0.7414, 0.7545], ["O", 0.2632, 0.621, 0.6878], ["O", 0.659, 0.7093, 0.7993], ["Ba", 0.9784, 0.929, 0.6929], ["O", 0.4772, 0.5374, 0.6764], ["Al", 0.2159, 0.863, 0.5439], ["O", 0.9417, 0.0773, 0.8447], ["Al", 0.3926, 0.5554, 0.9346], ["Al", 0.6115, 0.4316, 0.7923], ["O", 0.9373, 0.8004, 0.6289], ["O", 0.6087, 0.6247, 0.878], ["O", 0.8132, 0.6398, 0.5845], ["O", 0.355, 0.9062, 0.7837], ["Al", 0.2272, 0.1255, 0.5425], ["Al", 0.9741, 0.2055, 0.7375], ["O", 0.917, 0.4097, 0.6426], ["O", 0.1128, 0.5523, 0.7554], ["O", 0.8841, 0.4682, 0.5498], ["Al", 0.6446, 0.6388, 0.934], ["Al", 0.2756, 0.0299, 0.9132], ["Al", 0.3613, 0.9014, 0.8399], ["Al", 0.5736, 0.6428, 0.7643], ["O", 0.3718, 0.8743, 0.4597], ["Al", 0.5417, 0.5756, 0.5087], ["O", 0.741, 0.0516, 0.8205], ["Al", 0.5919, 0.37, 0.5235], ["O", 0.7919, 0.0872, 0.9023], ["O", 0.8753, 0.105, 0.6483], ["Al", 0.2048, 0.0972, 0.7144], ["O", 0.7, 0.7927, 0.6394], ["O", 0.5217, 0.3614, 0.6342], ["O", 0.1194, 0.6, 0.9814], ["O", 0.4304, 0.65, 0.5195], ["Al", 0.5455, 0.1806, 0.8083], ["O", 0.9579, 0.8719, 0.8795], ["O", 0.3101, 0.199, 0.5741], ["Al", 0.7753, 0.7933, 0.773], ["O", 0.4841, 0.9974, 0.665], ["O", 0.195, 0.9562, 0.7216], ["O", 0.8615, 0.3998, 0.4729], ["Al", 0.8532, 0.4043, 0.6886], ["O", 0.753, 0.9355, 0.9582], ["O", 0.2202, 0.068, 0.9611], ["O", 0.7431, 0.5643, 0.965], ["Al", 0.3387, 0.6443, 0.5604], ["O", 0.5914, 0.6819, 0.5799], ["Al", 0.897, 0.6113, 0.5369], ["O", 0.0225, 0.7001, 0.7034], ["O", 0.3848, 0.5482, 0.8818], ["Al", 0.7723, 0.9765, 0.5636], ["O", 0.4798, 0.7507, 0.6553], ["Al", 0.8779, 0.0223, 0.8023], ["O", 0.0076, 0.6939, 0.5544], ["Al", 0.2789, 0.6355, 0.8634], ["O", 0.2728, 0.1304, 0.671], ["O", 0.3776, 0.1336, 0.8945], ["Al", 0.3004, 0.2712, 0.7868], ["Al", 0.5692, 0.7773, 0.6158], ["O", 0.6787, 0.8605, 0.8648], ["Al", 0.5149, 0.5278, 0.8624], ["O", 0.5723, 0.2798, 0.9479], ["O", 0.8867, 0.876, 0.4693], ["O", 0.918, 0.0888, 0.76], ["O", 0.1751, 0.7765, 0.5017], ["O", 0.6983, 0.0475, 0.6006], ["Ba", 0.0135, 0.2951, 0.8452], ["O", 0.0627, 0.7206, 0.8232], ["Al", 0.9456, 0.7846, 0.8373], ["O", 0.3731, 0.8116, 0.7108], ["O", 0.7144, 0.4586, 0.6061], ["O", 0.5221, 0.0745, 0.7682], ["O", 0.6049, 0.6183, 0.464], ["Ba", 0.1394, 0.257, 0.6334], ["Al", 0.5633, 0.0286, 0.6203], ["O", 0.8756, 0.872, 0.5573], ["O", 0.3174, 0.785, 0.5674], ["O", 0.6651, 0.1143, 0.9868], ["Al", 0.4924, 0.0463, 0.8841], ["O", 0.0322, 0.0706, 0.4918], ["O", 0.9503, 0.4843, 0.8079], ["Al", 0.2791, 0.1613, 0.8559], ["Al", 0.737, 0.1481, 0.8585], ["O", 0.7998, 0.6936, 0.5055], ["Al", 0.7078, 0.7186, 0.8604], ["Al", 0.3702, 0.5275, 0.7822], ["Al", 0.8477, 0.4834, 0.9407], ["Al", 0.6021, 0.3998, 0.9259], ["O", 0.4308, 0.6276, 0.7501], ["O", 0.0268, 0.754, 0.9467], ["O", 0.4961, 0.3179, 0.5546], ["Al", 0.1494, 0.6491, 0.7155], ["O", 0.8653, 0.0859, 0.5616], ["O", 0.8118, 0.8175, 0.7224], ["O", 0.7924, 0.274, 0.8515], ["O", 0.0273, 0.2359, 0.9498], ["Al", 0.9873, 0.1241, 0.5396], ["O", 0.2762, 0.9909, 0.5369], ["O", 0.607, 0.8811, 0.7083], ["O", 0.606, 0.295, 0.7913], ["Al", 0.8412, 0.5724, 0.8081], ["O", 0.9164, 0.4938, 0.7219], ["O", 0.5897, 0.1457, 0.858], ["Al", 0.683, 0.5768, 0.5784], ["Ba", 0.3035, 0.9812, 0.6191], ["O", 0.529, 0.9049, 0.5969], ["O", 0.5766, 0.3997, 0.8731], ["O", 0.7469, 0.4204, 0.911], ["O", 0.4038, 0.192, 0.8134], ["O", 0.8792, 0.8724, 0.8018], ["O", 0.3126, 0.4677, 0.9604], ["Al", 0.2746, 0.8565, 0.7444], ["O", 0.0768, 0.1544, 0.707], ["O", 0.702, 0.9187, 0.5236], ["Ba", 0.3062, 0.3905, 0.5277], ["O", 0.3844, 0.9377, 0.8967], ["Al", 0.6099, 0.5318, 0.6993], ["O", 0.5766, 0.7626, 0.9519], ["O", 0.1722, 0.1237, 0.8918], ["Al", 0.8551, 0.3391, 0.5245], ["Al", 0.9913, 0.8175, 0.5822], ["O", 0.1014, 0.1302, 0.5692], ["O", 0.2156, 0.2632, 0.8279], ["O", 0.49, 0.1466, 0.6148], ["Ba", 0.4592, 0.2009, 0.6907], ["O", 0.7118, 0.3011, 0.5064], ["O", 0.5012, 0.442, 0.4878], ["O", 0.6932, 0.0953, 0.7111], ["O", 0.1951, 0.8915, 0.9149], ["Ba", 0.4912, 0.8612, 0.5243], ["O", 0.6756, 0.907, 0.777], ["O", 0.7047, 0.4315, 0.6829], ["O", 0.9644, 0.5305, 0.9203], ["O", 0.3408, 0.3949, 0.7682], ["O", 0.4992, 0.965, 0.8375], ["Al", 0.6587, 0.3644, 0.6389], ["Al", 0.917, 0.0134, 0.8891], ["Al", 0.1115, 0.6528, 0.5208], ["O", 0.175, 0.6275, 0.8965], ["O", 0.806, 0.6497, 0.6751], ["Al", 0.8172, 0.839, 0.5108], ["Al", 0.8967, 0.6456, 0.7161], ["O", 0.6403, 0.5057, 0.5363], ["O", 0.5382, 0.5257, 0.9401], ["O", 0.8445, 0.6573, 0.7658], ["O", 0.6203, 0.6721, 0.7143], ["Al", 0.6966, 0.0604, 0.9404], ["O", 0.8646, 0.2682, 0.7081], ["Al", 0.6396, 0.9431, 0.8252], ["O", 0.6158, 0.5041, 0.7498], ["O", 0.8695, 0.3991, 0.9835], ["O", 0.8345, 0.285, 0.5771], ["Al", 0.0729, 0.6154, 0.9304]]}, "definitions": "The barrier for holes is the channel's valence edge less the insulator's, and that for electrons is the insulator's conduction edge less the channel's. By our own rule, the glass's valence edge passes over one filled level for every 20 anions, which in oxides usually puts it 0.2 to 0.7 eV under the highest, and with nitrogen can put it further. Its conduction edge passes over up to as many empty levels that are spread over fewer than ten atoms.", "run_times": ["r²SCAN and HSE06 on the channel's crystal in our DFT code (8 atoms): 64 s on 16 vCPUs (AMD EPYC).", "melt, quench and vibrations of the glass with PET-MAD, 6 runs (120 atoms): 1,122 to 2,583 s each on 4 vCPUs (AMD EPYC, Intel Xeon).", "r²SCAN relaxation of the glass in our DFT code, 6 runs (120 atoms): 113 to 193 s each on 16 vCPUs (AMD EPYC, Intel Xeon).", "levels of the glass in our DFT code, once with HSE06 and twice with dielectric-dependent PBE0, 6 runs (120 atoms): 149 to 321 s each on 16 vCPUs (AMD EPYC, Intel Xeon).", "melt and quench of the insulator on the channel with PET-MAD, 10 runs (279 atoms): 726 to 1,341 s each on 16 vCPUs (AMD EPYC, Intel Xeon).", "r²SCAN relaxation of the stack in our DFT code, 10 runs (279 atoms): 305 to 734 s each on 16 vCPUs (AMD EPYC, Intel Xeon)."]}